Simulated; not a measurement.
{"formula": "Mn3FeO8", "space_group": "P6_3mc", "property": "magnetic ground state among collinear orders", "method": {"name": "r²SCAN+U (U = 1.7 eV on Mn and 2.5 eV on Fe)", "program": "dft", "known_error": "On oxides and halides with a U in our tests, it told rightly whether a magnet has a net moment or is an antiferromagnet in 158 of 184, missed measured ordered moments by 0.3 μB on average, and gave an order to 10 of 11 that really have none. Its competing phases and elements may have used any of our builds. Put on one zero, their energies agreed within 0.13 meV per atom in nine of ten, but about one magnetic run in fifty ended in another state."}, "notes": ["The moments are spins alone, and a site's is that within a sphere whose radius is about 0.4 of its atom's shortest bond.", "A label such as O2 counts that element's sites, in the structure's order.", "In our tests on oxides, the gap in r²SCAN with a U missed measured ones by 0.5 eV on average, and was about as often too wide as too narrow."], "caution": "Some of these results are doubtful; see the notes after them.", "values": {"magnetic_order": "ferrimagnetic", "kind_of_order_is_decided_in_this_method": false, "net_moment_μB_per_formula_unit": 4.0, "magnetisation_T": 0.38, "site_moments_μB": {"Mn": [2.65, -2.61], "Fe": [3.94, 2.91], "O2": [0.03, -0.03], "O3": 0.06, "O4": [0.17, -0.17]}, "list_of_orders": [{"order": "Fe opposed to Mn (spins opposed in none of the Mn–Mn pairs at 2.82 Å, all of the Fe–Mn pairs at 2.98 Å and all at 3.45 Å)", "energy_meV_per_magnetic_atom": -6.9}, {"order": "the ground state's order (spins opposed in none of the Mn–Mn pairs at 2.82 Å, half of the Fe–Mn pairs at 2.98 Å and half at 3.45 Å)", "energy_meV_per_magnetic_atom": -6.0}, {"order": "spins opposed in none of the Mn–Mn pairs at 2.82 Å, none of the Fe–Mn pairs at 2.98 Å and all at 3.45 Å", "energy_meV_per_magnetic_atom": -2.6}, {"order": "parallel spins", "energy_meV_per_magnetic_atom": 0}]}, "structure": {"cell": {"a": 5.677, "c": 8.851}, "sites": [["Mn", "6c", 0.1678, 0.8322, 0], ["Fe", "2b", "1/3", "2/3", 0.2792], ["O", "2a", 0, 0, 0.1044], ["O", "2b", "1/3", "2/3", 0.8909], ["O", "6c", 0.1659, 0.8341, 0.3898], ["O", "6c", 0.4801, 0.5199, 0.1245]], "relaxed_in": "r²SCAN+U (U = 1.7 eV on Mn and 2.5 eV on Fe)", "starting_structure": "a calculated one from the Alexandria database"}, "ground_state": {"method": "r²SCAN+U", "program": "dft", "energy_above_hull_meV_per_atom": 95}, "notes_on_the_results": {"notes": ["By their coarse meshes of k-points, the list's energies can be several meV off.", "The magnetic order is undecided, since the lowest states are too close to rank with confidence. One of them has a net moment of 5.0 μB per formula unit, and the values are for another. Spins are parallel out to 2.86 Å, and opposed in half of the Fe–Mn pairs at 2.96 Å and in half at 3.45 Å.", "This is the lowest state found from 36 collinear starts. The list's distances and energies, per Mn or Fe atom, are from rougher runs with fewer k-points, on the structure relaxed from parallel spins. With the two compared states relaxed and with the full k-points, this state lies 30 meV per Mn or Fe atom below parallel spins. The order that is lowest in the list has no final run to set against this one, so the pattern of the opposed spins is in doubt. The list leaves out further states, from −2.1 up.", "In its magnetic order, a distortion shifts atoms by up to 0.08 Å, which is averaged out in the structure that is given. Before that averaging, half of Fe has 6 O (3 at 1.86 and 3 at 1.93 Å) and half has 6 O (3 at 1.98 and 3 at 2.05 Å); half of Mn has 6 O at 1.88 to 1.92 Å and half has 6 O at 1.87 to 1.94 Å."]}}